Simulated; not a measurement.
{"formula": "LiBaGaO3", "space_group": "Cmcm", "property": "spin–orbit splittings at the band edges", "method": {"name": "r²SCAN with spin–orbit coupling", "program": "dft", "known_error": "In our tests on 11 semiconductors with no atom heavier than tellurium, r²SCAN's split-off energies were typically 5% under the measured ones (in Carrier and Wei, arXiv:cond-mat/0403409), while its gaps are usually too narrow, and its spin splittings have had only one test against measurement (Sakano et al., arXiv:1205.3005)."}, "notes": ["The bands, and so the gap, were made self-consistent with spin–orbit coupling, with no atom moved.", "The crystal has an inversion, which with time reversal keeps every level twofold, so no band's spins are split.", "Coordinates of k are in the reciprocal axes of the conventional cell.", "The remaining notes are on the crystal's structure and ground state.", "The gap in r²SCAN is typically 20 to 30% too narrow, by our tests."], "values": {"r²SCAN_gap_without_the_coupling_eV": 3.98, "r²SCAN_gap_with_the_coupling_eV": 3.98, "valence_top_at": "Γ", "conduction_bottom_at": "zone-boundary point k = (0, 1, 0)", "valence_spin_splitting_meV": 0, "valence_spin_splitting_coefficient_α_eV_Å": 0, "conduction_spin_splitting_meV": 0, "conduction_spin_splitting_coefficient_α_eV_Å": 0}, "structure": {"cell": {"a": 5.522, "b": 10.061, "c": 5.452}, "sites": [["Li", "4c", 0, 0.07, 0.25], ["Ba", "4c", 0, 0.7749, 0.25], ["Ga", "4c", 0, 0.4492, 0.25], ["O", "4c", 0, 0.2631, 0.25], ["O", "8e", 0.2629, 0, 0]], "relaxed_in": "r²SCAN", "starting_structure": "a calculated one from the Alexandria database"}, "ground_state": {"method": "r²SCAN", "program": "dft", "energy_above_hull_meV_per_atom": 32, "magnetic_order": "none"}, "notes_on_the_results": {"notes": ["Without the coupling, neither edge is a threefold level that lies clear of the other bands, so no split-off energy is given."]}, "run_times": {"this_property": ["r²SCAN+SOC single point with band energies (12 atoms, 72 k-points, with a search for the band edges over many further k-points): 5 s on 16 vCPUs (AMD EPYC)."]}}